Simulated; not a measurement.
{"formula": "BaCaFeSe3", "space_group": "Cmcm", "property": "relaxed structure and formation energy", "method": {"name": "r²SCAN+rVV10", "program": "dft"}, "notes": ["A learned potential took the relaxation's first steps, and DFT finished it. No distortion of lower symmetry was looked for, except any that an order of spins or orbitals brings, so the crystal may be unstable against one.", "The hull is built from a list of measured and predicted phases of these elements, in the same method. Most of those were relaxed by a learned potential and then loosely by DFT, which in a few left the potential's cell as it was.", "In our tests the cohesive energies of 22 transition metals missed by 0.4 eV per atom on average, and a compound carries its elements' errors in proportion.", "A label such as Se1 counts that element's sites, in the structure's order.", "Our list of phases has no other structure of this formula, so none was compared.", "r²SCAN's large moments can open a gap in a chalcogenide or pnictide of Fe, Co or Ni that is really a metal, as FeSe is, though a real gap may also be over twice as wide.", "r²SCAN+rVV10 can choose the wrong magnetic order, or give one to a crystal that really has none."], "values": {"formation_energy_eV_per_atom": -1.669, "energy_above_hull_meV_per_atom": 54, "cohesive_energy_eV_per_atom": 4.58, "band_gap_eV": 0.78, "gap_is_direct": false, "least_direct_gap_eV": 0.81, "density_g_per_cm3": 4.83, "volume_Å3_per_atom": 26.93, "magnetic_order": "antiferromagnetic", "kind_of_order_is_decided_in_this_method": true, "net_moment_μB_per_formula_unit": 0.0, "dimensions_of_bonding": 3, "is_polar": false, "nearest_neighbours_Å": {"Fe–Se": 2.42, "Ca–Se": 2.87, "Ba–Se": 3.25}, "neighbours": {"Ba": "8 Se (2 at 3.25, 4 at 3.37 and 2 at 3.77 Å) and 3 Fe (2 at 3.73 and 1 at 3.84 Å) [1 more Se at 4.46 Å]", "Ca": "6 Se (2 at 2.87 and 4 at 2.96 Å) [CaSe₆ octahedron]", "Fe": "4 Se (2 at 2.42 and 2 at 2.55 Å) [FeSe₄ tetrahedron]", "Se1": "2 Fe at 2.55 Å (114° apart), 2 Ca at 2.87 Å and 2 Ba at 3.25 Å", "Se2": "1 Fe at 2.42 Å, 2 Ca at 2.96 Å and 3 Ba (2 at 3.37 and 1 at 3.77 Å)"}, "shortest_distances_of_other_pairs_Å": {"Ca–Fe": 3.51}, "lowest_mixture_of_other_formulas": [{"formula": "BaFe2Se3", "space_group": "Pmc2_1", "share_of_atoms": 0.5, "formation_energy_eV_per_atom": -1.089, "structure_is_from": "the Materials Project"}, {"formula": "CaSe", "space_group": "Fm-3m", "share_of_atoms": 0.333, "formation_energy_eV_per_atom": -2.337, "structure_is_from": "the Materials Project"}, {"formula": "BaSe", "space_group": "Fm-3m", "share_of_atoms": 0.167, "formation_energy_eV_per_atom": -2.395, "structure_is_from": "the Materials Project"}], "energy_above_that_mixture_meV_per_atom": 54}, "structure": {"cell": {"a": 4.272, "b": 13.81, "c": 10.954}, "sites": [["Ba", "4c", 0, 0.2597, 0.25], ["Ca", "4a", 0, 0, 0], ["Fe", "4c", 0, 0.5378, 0.25], ["Se", "4c", 0, 0.9368, 0.25], ["Se", "8f", 0, 0.3622, 0.5688]], "relaxed_in": "r²SCAN+rVV10", "before_relaxation": {"source": "a calculated one from the Open Quantum Materials Database", "space_group": "Cmcm", "cell": {"a": 4.273, "b": 14.059, "c": 11.087}, "sites": [["Ba", "4c", 0, 0.2563, 0.25], ["Ca", "4a", 0, 0, 0], ["Fe", "4c", 0, 0.5335, 0.25], ["Se", "4c", 0, 0.9356, 0.25], ["Se", "8f", 0, 0.3646, 0.5735]]}}, "notes_on_the_results": {"notes": ["Through its 8 Se, Ba shares faces with 2 Ba, edges with 4 Ba, 6 Ca and 3 Fe, and corners with 4 Ca and 4 Fe. Through its 6 Se, Ca shares edges with 6 Ba, 2 Ca and 4 Fe, and corners with 4 Ba and 2 Ca (Ca–Se–Ca 145°). Through its 4 Se, Fe shares edges with 3 Ba and 4 Ca, and corners with 4 Ba and 2 Fe (Fe–Se–Fe 114°).", "The formation energy is relative to bcc Ba, fcc Ca, ferromagnetic bcc Fe and trigonal Se.", "The band gap is indirect, from the zone-boundary point k = (0, 1, 0.5) to the zone-boundary point k = (0, 1, 0). At their nearest, the two edges' k-points lie 0.29 Å⁻¹ apart. The least direct gap lies at the zone-boundary point k = (0, 1, 0.5). Here k is in the reciprocal axes of the conventional cell."], "on_the_method": {"known_error": "On compounds with a large volume per atom in our tests, it missed measured formation enthalpies by 0.06 eV per atom and volumes by 1.7% on average. Its competing phases and elements may have used any of our builds. Put on one zero, their energies agreed within 0.13 meV per atom in nine of ten, but about one magnetic run in fifty ended in another state."}}, "run_times": {"relaxation_and_ground_state": ["The learned potential PET-OMat, first guess at the structure, which DFT may not use (12 atoms): 10 s on 4 vCPUs (Intel Xeon).", "r²SCAN+rVV10 single point, 2 runs (12 atoms): 13 s (81 k-points, light settings) and 22 s (48 k-points, spin-polarised) on 4 vCPUs (AMD EPYC).", "r²SCAN+rVV10 single point, 14 runs (spin-polarised): from 9 s (12 atoms, 81 k-points, light settings) to 24 s (12 atoms, 144 k-points) on 16 vCPUs (AMD EPYC), summing to 3.6 min.", "r²SCAN+rVV10 relaxation (12 atoms, 81 k-points, spin-polarised, 5 steps): 19 s on 16 vCPUs (AMD EPYC).", "r²SCAN+rVV10 single point with band energies, 2 runs (12 atoms, 144 k-points, spin-polarised): 24 s (bands at 18 k-points) and 51 s (bands at 100 k-points) on 16 vCPUs (AMD EPYC).", "Together these used 85 vCPU-minutes."]}}